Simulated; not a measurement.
{"formula": "Ba4GaO", "space_group": "P2_1/m", "property": "orbital make-up of the electronic states", "method": {"name": "r²SCAN, with Löwdin's projections of the states", "program": "our DFT code", "known_error": "In our tests on 61 crystals, our DFT code and VASP agreed within 0.05 eV on a centre and 1 point on a share nine times in ten, but another choice of orbitals often changes a share by 10 to 60% of itself, and typically moves a centre by 0.1 eV, or by 0.3 for an early metal's d and 0.7 for a metal's p."}, "notes": ["Our DFT code projects the states on free atoms' orbitals, made orthogonal by Löwdin's method, and our own script averages over energy, so counts and shares are approximate.", "A shell's centre is the mean energy of the middle 80% of its filled states, over all its element's atoms, and its marks are the means around their 10% and 90% points. Its count includes its share of the bonds, so a formally empty shell has one too.", "What a shell has below the lowest energy that is counted, as in the 2s bands of N, O and F, is left out, so its count can be short.", "Energies are from the Fermi level, and states are counted down to −12 eV, or −17 for Ba 5p and Ga 4s. A shell may have gaps between its marks, so its centre is a mean and needn't be a level. Weight in a distant band can pull a mark far out, and the centre too.", "Densities of states are of both spins, and are converged to about 5%, except beside narrow peaks and in dips. Those at the Fermi level are averaged over about 0.1 eV, so beside a steep edge they take in its tail.", "The rest of the states lies in shells that aren't named, such as most elements' outer s, or in no orbital, as between the atoms. Most metals' empty p shells aren't projected on, so their neighbours' counts and shares take in part of that weight.", "The empty d shell of Ba is projected on for the shares, and not for the counts.", "The d shell of Ba is wide enough to take in part of the neighbours' states, so its weight at the Fermi level can be too high.", "These states are calculated without spin–orbit coupling, which would split Ba 5p.", "The remaining notes are on the crystal's structure and ground state.", "r²SCAN can give a metal moments that are too large, or that the real one lacks, and can choose the wrong order."], "caution": "The crystal's structure or ground state is in some doubt; see the notes after the results.", "structure": {"cell": {"a": 5.832, "b": 10.842, "c": 7.731, "beta": 91.03}, "sites": [["Ba", "2e", 0.242, 0.25, 0.2911], ["Ba", "2e", 0.7561, 0.25, 0.6127], ["Ba", "4f", 0.2535, 0.0644, 0.814], ["Ga", "2e", 0.7414, 0.25, 0.0334], ["O", "2e", 0.2069, 0.25, 0.6144]], "relaxed_in": "r²SCAN", "starting_structure": "a calculated one from the Alexandria database"}, "values": {"filled_shells": {"Ba 5p": {"electrons_per_atom": 5.9, "centre_eV": -14.24, "lower_mark_eV": -14.7, "upper_mark_eV": -13.8}, "Ga 4s": {"electrons_per_atom": 1.7, "centre_eV": -5.3, "lower_mark_eV": -5.5, "upper_mark_eV": -4.3}, "Ga 4p": {"electrons_per_atom": 3.3, "centre_eV": -0.58, "lower_mark_eV": -1.2, "upper_mark_eV": -0.2}, "O 2p": {"electrons_per_atom": 5.3, "centre_eV": -3.76, "lower_mark_eV": -4.1, "upper_mark_eV": -3.6}}, "states_at_the_fermi_level_per_eV_per_atom": 0.55, "mean_states_per_eV_per_atom_in_ranges_from_the_fermi_level": {"−1.5 to 0 eV": 0.73, "−0.3 to 0 eV": 0.75, "0 to 0.3 eV": 0.56, "0 to 1.5 eV": 0.8}, "shares_at_the_fermi_level_percent": {"Ba 5d": 54, "Ga 4p": 32, "O 2p": 1, "Ga 4s": 1, "the rest": 13}, "states_at_the_fermi_level_per_eV_per_atom_of_its_element": {"Ba 5d": 0.44, "Ga 4s": 0.019, "Ga 4p": 1.05, "O 2p": 0.028}}, "ground_state": {"method": "r²SCAN", "program": "our DFT code", "energy_above_hull_meV_per_atom": 38, "magnetic_order": "ferromagnetic", "kind_of_order_is_decided_in_this_method": false}, "notes_on_the_results": {"notes": ["Within 1.5 eV of the Fermi level the density of states, per eV and atom and averaged over about 0.1 eV, is highest (1.22) at −0.40 eV. It stays above half of that from −1.13 to −0.12 eV. Within 1.5 eV of the Fermi level it is lowest (0.19) at the lower end of that range.", "The remaining notes are on the crystal's structure and ground state.", "The crystal's relaxation moved far from the starting structure.", "The magnetic order is undecided, since no order with opposed spins was tried."]}, "run_times": {"this_property": ["Our DFT code, r²SCAN single point with density of states, 2 runs (12 atoms, 120 k-points, 594-point k-mesh for the density of states, spin-polarised): 9.2 to 10 min each on 16 vCPUs (AMD EPYC).", "Of these, the runs added for the analysis of the shells (methods run: r²SCAN) used 2.5 vCPU-hours.", "Of these, the runs added for the analysis of the Fermi level (methods run: r²SCAN) used 2.7 vCPU-hours.", "A calculation may also rest on runs that weren't added for it."]}}